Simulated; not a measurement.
{"formula": "Sr2YHfO6", "space_group": "P2_1/c", "property": "relaxed structure and formation energy", "method": {"name": "r²SCAN", "program": "dft", "known_error": "On oxides and halides in our tests, it missed measured formation enthalpies by 0.07 eV per atom and volumes by 1% on average. Its competing phases and elements may have used any of our builds. Put on one zero, their energies agreed within 0.13 meV per atom in nine of ten, but about one magnetic run in fifty ended in another state."}, "notes": ["A learned potential took the relaxation's first steps, and DFT finished it. No distortion of lower symmetry was looked for, except any that an order of spins or orbitals brings, so the crystal may be unstable against one.", "The values with spin–orbit coupling rest on a further run, with no atom moved and the spins started along c. All the others leave it out.", "The hull is built from a list of measured and predicted phases of these elements, in the same method. Most of those were relaxed by a learned potential and then loosely by DFT, which in a few left the potential's cell as it was.", "In our tests the cohesive energies of 22 transition metals missed by 0.4 eV per atom on average, and a compound carries its elements' errors in proportion.", "The states at the Fermi level are averaged over about 0.1 eV.", "A label such as O1 counts that element's sites, in the structure's order.", "The formation energy is relative to fcc Sr (ferromagnetic in r²SCAN, unlike the real metal; the moments lower that metal by about 8 meV per Sr atom), hcp Y (ferromagnetic in r²SCAN, unlike the real metal; the moments lower that metal by about 40 meV per Y atom), hcp Hf and O₂ molecules.", "Our list of phases has no other structure of this formula, so none was compared.", "r²SCAN can give a metal moments that are too large, or that the real one lacks, and can choose the wrong order."], "caution": "Some of these results are doubtful; see the notes after them.", "values": {"formation_energy_eV_per_atom": -3.302, "energy_above_hull_meV_per_atom": 107, "cohesive_energy_eV_per_atom": 6.41, "band_gap_eV": 0.0, "states_at_fermi_level_per_eV_per_atom": 0.71, "unenhanced_sommerfeld_coefficient_mJ_per_K2_per_mol_of_atoms": 1.67, "density_g_per_cm3": 6.09, "volume_Å3_per_atom": 14.67, "magnetic_order": "ferromagnetic", "kind_of_order_is_decided_in_this_method": true, "net_moment_μB_per_formula_unit": 1.0, "formation_energy_with_spin_orbit_eV_per_atom": -3.302, "band_gap_with_spin_orbit_eV": 0.0, "states_at_fermi_level_with_spin_orbit_per_eV_per_atom": 0.71, "dimensions_of_bonding": 3, "is_polar": false, "nearest_neighbours_Å": {"Hf–O": 2.08, "Y–O": 2.24, "Sr–O": 2.51}, "neighbours": {"Sr": "8 O at 2.51 to 3.02 Å [2 more O at 3.43 to 3.51 Å]", "Y": "6 O (2 at 2.24 and 4 at 2.25 Å) [YO₆ octahedron]", "Hf": "6 O at 2.08 Å [HfO₆ octahedron]", "O1": "1 Hf at 2.08 Å, 1 Y at 2.25 Å and 2 Sr at 2.51 and 2.62 Å", "O2": "1 Hf at 2.08 Å, 1 Y at 2.24 Å and 3 Sr (1 at 2.53, 1 at 2.79 and 1 at 2.97 Å)", "O3": "1 Hf at 2.08 Å, 1 Y at 2.25 Å and 3 Sr (1 at 2.54, 1 at 2.75 and 1 at 3.02 Å)"}, "shortest_distances_of_other_pairs_Å": {"Sr–Y": 3.44, "Sr–Hf": 3.45}, "lowest_mixture_of_other_formulas": [{"formula": "SrHfO3", "space_group": "Pnma", "share_of_atoms": 0.5, "formation_energy_eV_per_atom": -3.652, "structure_is_from": "the Materials Project"}, {"formula": "SrY2O4", "space_group": "Pnma", "share_of_atoms": 0.35, "formation_energy_eV_per_atom": -3.626, "structure_is_from": "the Materials Project"}, {"formula": "SrO2", "space_group": "C2/c", "share_of_atoms": 0.15, "formation_energy_eV_per_atom": -2.097, "structure_is_from": "OQMD"}], "energy_above_that_mixture_meV_per_atom": 107}, "structure": {"cell": {"a": 5.863, "b": 5.995, "c": 10.202, "beta": 125.06}, "sites": [["Sr", "4e", 0.2617, 0.0432, 0.7484], ["Y", "2a", 0, 0, 0], ["Hf", "2d", 0.5, 0, 0.5], ["O", "4e", 0.1678, 0.0326, 0.2603], ["O", "4e", 0.2645, 0.7009, 0.0467], ["O", "4e", 0.3539, 0.2207, 0.052]], "relaxed_in": "r²SCAN", "before_relaxation": {"source": "a calculated one from the Alexandria database", "space_group": "P2_1/c", "cell": {"a": 5.911, "b": 6.038, "c": 10.281, "beta": 125.06}, "sites": [["Sr", "4e", 0.2605, 0.0421, 0.7486], ["Y", "2a", 0, 0, 0], ["Hf", "2d", 0.5, 0, 0.5], ["O", "4e", 0.1694, 0.0328, 0.2609], ["O", "4e", 0.2645, 0.6999, 0.0461], ["O", "4e", 0.3541, 0.2208, 0.0515]]}}, "notes_on_the_results": {"notes": ["Through its 8 O, Sr shares faces with 1 Y and 1 Hf, edges with 4 Sr, 2 Y and 2 Hf, and corners with 6 Sr, 1 Y and 1 Hf. Through its 6 O, Y shares faces with 2 Sr, edges with 4 Sr, and corners with 2 Sr and 6 Hf. Through its 6 O, Hf shares faces with 2 Sr, edges with 4 Sr, and corners with 2 Sr and 6 Y.", "The SrO₂ in the mixture lies 9 meV per atom below a measured form, which is in space group I4/mmm (COD 1010114).", "The crystal's carriers and moments are those of holes in its anions' p bands. A functional without exact exchange spreads such holes too far, and so can a hybrid on the same symmetric structure. A real crystal would probably trap them, on single anions or in bonds between two, and not be a magnetic metal."]}, "run_times": {"relaxation_and_ground_state": ["The learned potential PET-MAD, first guess at the structure, which DFT may not use (20 atoms): 11 s on 4 vCPUs (Intel Xeon).", "r²SCAN single point (20 atoms, 36 k-points, spin-polarised): 31 s on 4 vCPUs (AMD EPYC).", "r²SCAN single point, 20 runs: from 10 s (20 atoms, 96 k-points, light settings) to 58 s (20 atoms, 294 k-points, spin-polarised) on 16 vCPUs (AMD EPYC), summing to 9.9 min.", "r²SCAN relaxation (20 atoms, 140 k-points, spin-polarised, 4 steps): 25 s on 16 vCPUs (AMD EPYC).", "r²SCAN single point with band energies, 2 runs (20 atoms, 294 k-points, spin-polarised): 29 s (bands at 5 k-points) and 37 s (bands at 224 k-points) on 16 vCPUs (AMD EPYC).", "r²SCAN single point with density of states (20 atoms, 64 k-points, 512-point k-mesh for the density of states, spin-polarised): 34 s on 16 vCPUs (AMD EPYC).", "r²SCAN+SOC single point with density of states (20 atoms, 64 k-points, 512-point k-mesh for the density of states): 2.4 min on 16 vCPUs (AMD EPYC).", "Together these used 3.9 vCPU-hours."]}}